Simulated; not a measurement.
{"formula": "CoPd5P", "space_group": "P4/mmm", "property": "magnetic ground state among collinear orders", "method": {"name": "r²SCAN", "program": "dft", "known_error": "On metals of V to Ni other than oxides and halides in our tests, it told rightly whether a magnet has a net moment or is an antiferromagnet in 82 of 96, made strong magnets' net moments 14% too large on average, and gave moments to 13 of 22 that have no magnetic order. Its competing phases and elements may have used any of our builds. Put on one zero, their energies agreed within 0.13 meV per atom in nine of ten, but about one magnetic run in fifty ended in another state."}, "notes": ["The moments are spins alone, and a site's is that within a sphere whose radius is about 0.4 of its atom's shortest bond.", "A label such as Pd1 counts that element's sites, in the structure's order.", "The polarisation is averaged over about 0.1 eV.", "Moments that are too large can reverse the polarisation's sign, as they do in iron.", "r²SCAN puts the magnetic metals Cr, Fe and Co too low in energy beside many of their compounds, so one that has been made can seem unstable, most of all where that element is among its competing phases.", "In our tests r²SCAN made most magnetic metals' net moments too large, a few by over half. A weak moment can be several times too large, and even a large one may not be real."], "caution": "Some of these results are doubtful; see the notes after them.", "values": {"magnetic_order": "ferromagnetic", "kind_of_order_is_decided_in_this_method": false, "net_moment_μB_per_formula_unit": 2.94, "magnetisation_T": 0.33, "site_moments_μB": {"Co": 2.48, "Pd1": 0.17, "Pd2": 0.09}, "spin_polarisation_at_fermi_level_percent": 13, "list_of_orders": [{"order": "parallel spins", "energy_meV_per_magnetic_atom": 0}, {"order": "spins opposed in none of the Co–Co pairs at 3.88 Å and all at 6.79 Å", "energy_meV_per_magnetic_atom": 0.7}, {"order": "spins opposed in 1/4 of the Co–Co pairs at 3.88 Å and none at 6.79 Å", "energy_meV_per_magnetic_atom": 12.1}, {"order": "spins opposed in all of the Co–Co pairs at 3.88 Å and none at 6.79 Å", "energy_meV_per_magnetic_atom": 23}]}, "structure": {"cell": {"a": 3.883, "c": 6.789}, "sites": [["Co", "1a", 0, 0, 0], ["Pd", "1c", 0.5, 0.5, 0], ["Pd", "4i", 0, 0.5, 0.2905], ["P", "1d", 0.5, 0.5, 0.5]], "relaxed_in": "r²SCAN", "starting_structure": "a calculated one from the Alexandria database"}, "ground_state": {"method": "r²SCAN", "program": "dft", "energy_above_hull_meV_per_atom": 16}, "notes_on_the_results": {"notes": ["By their coarse meshes of k-points, the list's energies can be several meV off.", "The magnetic order is undecided, since the lowest states are too close to rank with confidence. One of them has opposed spins and no net moment, and the values are for another.", "This is the lowest state found from eight collinear starts. The list's distances and energies, per Co, are from rougher runs with fewer k-points, on the structure relaxed from parallel spins. With the two compared states relaxed and with the full k-points, the best other state lies 3.4 meV per Co higher. The list leaves out further states, from +26 up."]}}